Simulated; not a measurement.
{"series": "interstitial Na in a stack of monoclinic HfO₂(001) on amorphous SiO₂, by its depth at interface 2, monoclinic HfO₂(001) over amorphous SiO₂", "what_changes": "its depth, and with it the local bonds and strain, and the potential of any built-in field, which in a glass is an accident of this small cell", "about": "These values are gathered from the members' own records, and the series may have further members that aren't given here. A pair of members is compared in the methods that have both. The methods disagree on it if two put it in opposite orders, each by more than any stated margin, and it's otherwise too close to tell if one is within that margin. Signs are counted likewise. A percentage is null where the mean size is within the margin. Agreement between methods doesn't show that they're right.", "quantities": [{"quantity": "the formation energy of charge +1, in eV, with atoms exchanged with their elements and the Fermi level at the valence edge of monoclinic HfO₂"}, {"quantity": "the level +1/0, in eV over the valence edge of monoclinic HfO₂", "methods_and_checks": ["Plane-wave PAW DFT, with waves that fade out about a cutoff of 510 eV and end at 561, the one k-point (¼, ¼, ¼) and 0.01 eV of Gaussian smearing. The meta-GGA r²SCAN and the screened hybrid HSE06 each relaxed all the atoms, at a fixed lattice. Each cell is a periodic stack of 200 to 350 atoms or so, and a charge's images are corrected for in a model of layered dielectrics. Each charge has the lowest form that a search found near that site with the charge kept at the defect. Where a level lies outside the stack's gap, one of its charges is only metastable, and may lie several eV over a form that gives its carrier to the bands. A layer's band edges are calculated apart, in the same functional on a k-mesh, and lined up by the potential at its inner atoms. They are the bulk material's, and lack a thin layer's confinement, though a monolayer's are those of the lone sheet. A crystal's have r²SCAN's shift from spin–orbit coupling, which nothing else has, and a glass's lie in the tails of its bands. Against 10 measured levels of dangling bonds at Si and SiC under SiO₂, HSE06 was 0.58 eV off on average (28% of the gap). That failed our check, as it did no better between like cases than predicting no change. On Si its +1/0 levels were on average 0.31 eV too low (28%), and its 0/−1 levels 0.13 eV too high (12%). On SiC those of a C adatom over a second-layer C, which may not be the measured centre, were 2.01 eV too high (62%). Against 46 measured levels of main-group defects in bulk crystals, placed in the middle of such stacks' channels, HSE06 gave a value for 43, and was 0.13 eV off on average (7% of the gap). That missed our marks, but beat predicting no change between like cases. Against 24 measured levels of transition metals placed likewise, HSE06 was 0.18 eV off on average (13% of the gap). That passed our check. Against 9 measured levels in insulators, which are less surely assigned, HSE06 gave a value for 7, and was 0.54 eV off on average (8% of the insulator's calculated gap), mostly too low. That missed our marks, but beat predicting no change between like cases. Against 36 measured valence offsets at insulators, HSE06 was 0.73 eV off on average (36% of their size), mostly too low. That missed our marks, but beat predicting no change between like cases. HSE06's isotropic hyperfine couplings were a median of 22% from 9 measured ones. That missed our marks, but beat predicting no change between like cases."], "members": [{"member": "in charge +1, 4.3 Å into the amorphous SiO₂ from interface 2, monoclinic HfO₂(001) over amorphous SiO₂; in charge 0, 0.0 Å into the monoclinic HfO₂ from interface 2, monoclinic HfO₂(001) over amorphous SiO₂ (started beside O212)", "note": "In HSE06 these two charges are never the lowest together. In HSE06 these atoms have left their sites in the clean stack, by up to 1.5 Å: in charge +1, Si187. The energies and levels of such a charge include that rearrangement. In HSE06's charge +1 the stack has rebonded well beyond the defect, and an atom over 5 Å away has moved by over 1 Å. Its energy and levels include that rearrangement. A cell of twice the area moves HSE06's energy of charge +1 by -0.18 eV, so the values aren't converged to better than that."}, {"member": "in charge +1, 4.8 Å into the monoclinic HfO₂ from interface 2, monoclinic HfO₂(001) over amorphous SiO₂; in charge 0, 4.8 Å into the monoclinic HfO₂ from interface 2, monoclinic HfO₂(001) over amorphous SiO₂ (started beside O51)", "note": "In HSE06 these two charges are never the lowest together.", "HSE06": 5.44, "HISS": 6.2, "TASK": 5.23, "r²SCAN": 4.58}]}, {"quantity": "the level +1/−1, in eV over the valence edge of monoclinic HfO₂", "methods_and_checks": ["Plane-wave PAW DFT, with waves that fade out about a cutoff of 510 eV and end at 561, the one k-point (¼, ¼, ¼) and 0.01 eV of Gaussian smearing. The meta-GGA r²SCAN and the screened hybrid HSE06 each relaxed all the atoms, at a fixed lattice. Each cell is a periodic stack of 200 to 350 atoms or so, and a charge's images are corrected for in a model of layered dielectrics. Each charge has the lowest form that a search found near that site with the charge kept at the defect. Where a level lies outside the stack's gap, one of its charges is only metastable, and may lie several eV over a form that gives its carrier to the bands. A layer's band edges are calculated apart, in the same functional on a k-mesh, and lined up by the potential at its inner atoms. They are the bulk material's, and lack a thin layer's confinement, though a monolayer's are those of the lone sheet. A crystal's have r²SCAN's shift from spin–orbit coupling, which nothing else has, and a glass's lie in the tails of its bands. Against 10 measured levels of dangling bonds at Si and SiC under SiO₂, HSE06 was 0.58 eV off on average (28% of the gap). That failed our check, as it did no better between like cases than predicting no change. On Si its +1/0 levels were on average 0.31 eV too low (28%), and its 0/−1 levels 0.13 eV too high (12%). On SiC those of a C adatom over a second-layer C, which may not be the measured centre, were 2.01 eV too high (62%). Against 46 measured levels of main-group defects in bulk crystals, placed in the middle of such stacks' channels, HSE06 gave a value for 43, and was 0.13 eV off on average (7% of the gap). That missed our marks, but beat predicting no change between like cases. Against 24 measured levels of transition metals placed likewise, HSE06 was 0.18 eV off on average (13% of the gap). That passed our check. Against 9 measured levels in insulators, which are less surely assigned, HSE06 gave a value for 7, and was 0.54 eV off on average (8% of the insulator's calculated gap), mostly too low. That missed our marks, but beat predicting no change between like cases. Against 36 measured valence offsets at insulators, HSE06 was 0.73 eV off on average (36% of their size), mostly too low. That missed our marks, but beat predicting no change between like cases. HSE06's isotropic hyperfine couplings were a median of 22% from 9 measured ones. That missed our marks, but beat predicting no change between like cases."], "members": [{"member": "in charge +1, 4.3 Å into the amorphous SiO₂ from interface 2, monoclinic HfO₂(001) over amorphous SiO₂; in charge −1, 0.0 Å into the monoclinic HfO₂ from interface 2, monoclinic HfO₂(001) over amorphous SiO₂ (started beside O212)", "note": "In HSE06 these atoms have left their sites in the clean stack, by up to 1.5 Å: in charge +1, Si187. The energies and levels of such a charge include that rearrangement. In HSE06's charge +1 the stack has rebonded well beyond the defect, and an atom over 5 Å away has moved by over 1 Å. Its energy and levels include that rearrangement. A cell of twice the area moves HSE06's energy of charge +1 by -0.18 eV, so the values aren't converged to better than that."}, {"member": "in charge +1, 4.8 Å into the monoclinic HfO₂ from interface 2, monoclinic HfO₂(001) over amorphous SiO₂; in charge −1, 5.4 Å into the monoclinic HfO₂ from interface 2, monoclinic HfO₂(001) over amorphous SiO₂ (started beside O51)", "HSE06": 5.38, "HISS": 6.14, "TASK": 5.14, "r²SCAN": 4.55}]}, {"quantity": "the formation energy of charge 0, in eV, with atoms exchanged with their elements"}, {"quantity": "the level 0/−1, in eV over the valence edge of monoclinic HfO₂", "methods_and_checks": ["Plane-wave PAW DFT, with waves that fade out about a cutoff of 510 eV and end at 561, the one k-point (¼, ¼, ¼) and 0.01 eV of Gaussian smearing. The meta-GGA r²SCAN and the screened hybrid HSE06 each relaxed all the atoms, at a fixed lattice. Each cell is a periodic stack of 200 to 350 atoms or so, and a charge's images are corrected for in a model of layered dielectrics. Each charge has the lowest form that a search found near that site with the charge kept at the defect. Where a level lies outside the stack's gap, one of its charges is only metastable, and may lie several eV over a form that gives its carrier to the bands. A layer's band edges are calculated apart, in the same functional on a k-mesh, and lined up by the potential at its inner atoms. They are the bulk material's, and lack a thin layer's confinement, though a monolayer's are those of the lone sheet. A crystal's have r²SCAN's shift from spin–orbit coupling, which nothing else has, and a glass's lie in the tails of its bands. Against 10 measured levels of dangling bonds at Si and SiC under SiO₂, HSE06 was 0.58 eV off on average (28% of the gap). That failed our check, as it did no better between like cases than predicting no change. On Si its +1/0 levels were on average 0.31 eV too low (28%), and its 0/−1 levels 0.13 eV too high (12%). On SiC those of a C adatom over a second-layer C, which may not be the measured centre, were 2.01 eV too high (62%). Against 46 measured levels of main-group defects in bulk crystals, placed in the middle of such stacks' channels, HSE06 gave a value for 43, and was 0.13 eV off on average (7% of the gap). That missed our marks, but beat predicting no change between like cases. Against 24 measured levels of transition metals placed likewise, HSE06 was 0.18 eV off on average (13% of the gap). That passed our check. Against 9 measured levels in insulators, which are less surely assigned, HSE06 gave a value for 7, and was 0.54 eV off on average (8% of the insulator's calculated gap), mostly too low. That missed our marks, but beat predicting no change between like cases. Against 36 measured valence offsets at insulators, HSE06 was 0.73 eV off on average (36% of their size), mostly too low. That missed our marks, but beat predicting no change between like cases. HSE06's isotropic hyperfine couplings were a median of 22% from 9 measured ones. That missed our marks, but beat predicting no change between like cases."], "members": [{"member": "in charge 0, 0.0 Å into the monoclinic HfO₂ from interface 2, monoclinic HfO₂(001) over amorphous SiO₂; in charge −1, 0.0 Å into the monoclinic HfO₂ from interface 2, monoclinic HfO₂(001) over amorphous SiO₂ (started beside O212)", "note": "In HSE06 these two charges are never the lowest together. In HSE06 these atoms have left their sites in the clean stack, by up to 1.5 Å: in charge +1, Si187. The energies and levels of such a charge include that rearrangement. In HSE06's charge +1 the stack has rebonded well beyond the defect, and an atom over 5 Å away has moved by over 1 Å. Its energy and levels include that rearrangement. A cell of twice the area moves HSE06's energy of charge +1 by -0.18 eV, so the values aren't converged to better than that.", "HSE06": 5.43, "HISS": 6.2, "TASK": 5.13, "r²SCAN": 4.62}, {"member": "in charge 0, 4.8 Å into the monoclinic HfO₂ from interface 2, monoclinic HfO₂(001) over amorphous SiO₂; in charge −1, 5.4 Å into the monoclinic HfO₂ from interface 2, monoclinic HfO₂(001) over amorphous SiO₂ (started beside O51)", "note": "In HSE06 these two charges are never the lowest together.", "HSE06": 5.33, "HISS": 6.08, "TASK": 5.05, "r²SCAN": 4.53}], "agreement": {"margin": 0.05, "HISS against HSE06": {"on_each_member's_sign": {"agree": 2, "disagree": 0}, "on_each_pair's_order": {"agree": 1, "disagree": 0}, "mean_difference": 0.76, "mean_absolute_difference_as_percent_of_the_mean_size": 14.1, "mean_absolute_difference_in_changes_between_members_as_percent_of_their_mean_size": 20.0}, "TASK against HSE06": {"on_each_member's_sign": {"agree": 2, "disagree": 0}, "on_each_pair's_order": {"agree": 1, "disagree": 0}, "mean_difference": -0.29, "mean_absolute_difference_as_percent_of_the_mean_size": 5.4, "mean_absolute_difference_in_changes_between_members_as_percent_of_their_mean_size": 20.0}, "r²SCAN against HSE06": {"on_each_member's_sign": {"agree": 2, "disagree": 0}, "on_each_pair's_order": {"agree": 1, "disagree": 0}, "mean_difference": -0.805, "mean_absolute_difference_as_percent_of_the_mean_size": 15.0, "mean_absolute_difference_in_changes_between_members_as_percent_of_their_mean_size": 10.0}}}, {"quantity": "the formation energy of charge −1, in eV, with atoms exchanged with their elements and the Fermi level at the valence edge of monoclinic HfO₂"}]}